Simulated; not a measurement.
{"formula": "PrCoSb2", "space_group": "P4/nmm", "property": "band gap", "method": {"name": "HSE06, without phonons or spin–orbit coupling", "program": "our DFT code", "known_error": "In our tests HSE06 closed several narrow gaps, of up to 0.3 eV, and an optical one of 0.75 eV. A zero can also be false where the real crystal has a lower symmetry."}, "notes": ["The run keeps the crystal's symmetry, so it could miss a gap that needs orbitals or charges to order.", "The remaining notes are on the crystal's structure and ground state.", "Pr is calculated as trivalent, with its 4f electrons held in the core, so their moment and levels are left out. Its PAW file is pslibrary's, regenerated with an added f projector that was set by agreement with VASP.", "r²SCAN puts the magnetic metals Cr, Fe and Co too low in energy beside many of their compounds, so one that has been made can seem unstable, most of all where that element is among its competing phases.", "The ground state's values with spin–orbit coupling are our DFT code's without it, plus the changes that VASP finds in r²SCAN, since our DFT code can't add it with our PAW files that hold 4f electrons in the core.", "r²SCAN can give a metal moments that are too large, or that the real one lacks, and can choose the wrong order."], "caution": "The crystal's structure or ground state is in some doubt; see the notes after the results.", "values": {"band_gap_eV": 0.0}, "structure": {"origin_choice": 2, "cell": {"a": 4.399, "c": 9.953}, "sites": [["Pr", "2c", 0.25, 0.25, 0.2403], ["Co", "2a", 0.75, 0.25, 0], ["Sb", "2b", 0.75, 0.25, 0.5], ["Sb", "2c", 0.25, 0.25, 0.8695]], "relaxed_in": "r²SCAN", "starting_structure": "a calculated one from the Materials Project"}, "ground_state": {"method": "r²SCAN", "program": "our DFT code", "energy_above_hull_meV_per_atom": 88, "band_gap_eV": 0.0, "band_gap_with_spin_orbit_eV": 0.0, "magnetic_order_without_4f_moments": "antiferromagnetic"}, "notes_on_the_results": {"notes": ["The remaining notes are on the crystal's structure and ground state.", "In its magnetic order, a distortion strains the crystal by up to 0.2% and shifts atoms by up to 0.04 Å, which is averaged out in the structure that is given."]}, "run_times": {"this_property": ["Our DFT code, HSE06 single point with band energies (32 atoms, 8 k-points, bands at 11 k-points, spin-polarised): 45 min on 32 vCPUs (AMD EPYC).", "Our DFT code, HSE06 single point, with its SCF unconverged, 2 runs (32 atoms, 8 k-points, spin-polarised): 4.1 to 8.6 min each on 32 vCPUs (AMD EPYC).", "Together these used 31 vCPU-hours."]}}